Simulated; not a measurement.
{"formula": "CsOs2O6", "space_group": "Fd-3m", "property": "relaxed structure and ground state", "method": {"name": "BLYP", "program": "dft", "in_general": "The crystal is relaxed with density functional theory in a plane-wave PAW code, using BLYP, a GGA functional, with spin. DFT starts from a learned potential's guess (PET-MAD or PET-OMat) where that lies near the starting structure, and from the starting structure too where the guess goes far. A few collinear magnetic orders are tried wherever a moment survives, and the relaxation keeps the starting symmetry unless such an order lowers it. All this is at 0 K, for perfectly ordered crystals, without zero-point energy, spin–orbit coupling, a Hubbard U or long-range dispersion forces."}, "values": {"volume_Å3_per_atom": 15.41, "density_g_per_cm3": 7.29, "formation_energy_eV_per_atom": -1.358, "band_gap_eV": 0.0, "magnetic_order": "none"}, "structure": {"origin_choice": 2, "cell": {"a": 10.353}, "sites": [["Cs", "8a", 0.125, 0.125, 0.125], ["Os", "16d", 0.5, 0.5, 0.5], ["O", "48f", 0.4368, 0.125, 0.125]], "relaxed_in": "BLYP", "starting_structure": "a calculated one from the Materials Project", "before_relaxation": {"space_group": "Fd-3m", "origin_choice": 2, "cell": {"a": 10.191}, "sites": [["Cs", "8a", 0.125, 0.125, 0.125], ["Os", "16d", 0.5, 0.5, 0.5], ["O", "48f", 0.436, 0.125, 0.125]]}}, "notes_on_the_results": {"notes": ["Relaxed CsOs₂O₆: space group Fd-3m, 18 atoms in the primitive cell, 15.41 Å³ per atom, 7.29 g/cm³", "Neighbours: Cs has 18 O (6 at 3.23 and 12 at 3.72 Å). Os has 6 O at 1.94 Å [OsO₆ octahedron]. O has 2 Os at 1.94 Å (141° apart) and 3 Cs (1 at 3.23 and 2 at 3.72 Å). The shortest Os–Os distance is 3.66 Å.", "Formation energy: −1.358 eV per atom, from bcc Cs (space group Im-3m), hcp Os (space group P6_3/mmc) and O₂ molecules.", "Magnetism: no moments. No lower state came from starting with parallel or opposed spins.", "Band gap (BLYP): none, so it is a metal. The density of states at the Fermi level, averaged over about 0.1 eV, is 0.33 per eV per atom."]}, "run_times": {"this_calculation": ["BLYP single point, 9 runs: from 4 s (18 atoms, 4×4×4 k-mesh, light settings) to 29 s (36 atoms, 32 k-points, spin-polarised, light settings) on 4 vCPUs, summing to 2.4 min.", "BLYP relaxation (18 atoms, 6×6×6 k-mesh, 5 steps): 33 s on 4 vCPUs (Intel Xeon).", "BLYP single point with band energies (18 atoms, 6×6×6 k-mesh, bands at 47 k-points): 21 s on 4 vCPUs (Intel Xeon).", "Together these used 13 vCPU-minutes."]}}